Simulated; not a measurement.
{"formula": "VMoIrPt", "space_group": "Pmmm", "property": "plasma frequency and Fermi velocity", "method": {"name": "r²SCAN", "program": "The DFT code and BoltzTraP2 26.3.1", "known_error": "In our tests on 28 metals, its plasma frequencies missed the measured ones by 13% in the median and were mostly too high, most of all in the magnets Fe and FeSn, at 1.7 and 2.6 times the measured."}, "notes": ["BoltzTraP2 interpolated the bands from 559 irreducible k-points. The sums over the Fermi surface are at 300 K, without spin–orbit coupling. The plasma frequency is Drude's, unscreened. All electrons are taken to have one mean free path λ, which isn't calculated. Correlations that make electrons heavier are left out."], "structure": {"cell": {"a": 3.823, "b": 3.859, "c": 3.896}, "sites": [["V", "1a", 0, 0, 0], ["Mo", "1f", 0.5, 0.5, 0], ["Ir", "1g", 0, 0.5, 0.5], ["Pt", "1d", 0.5, 0, 0.5]], "relaxed_in": "r²SCAN", "starting_structure": "a calculated one from the Alexandria database"}, "values": {"plasma_frequency_eV": 6.1, "rms_fermi_velocity_1e5_m_per_s": 6.31, "resistivity_times_mean_free_path_1e-16_ohm_m2": 8.8, "lowest_plasma_frequency_eV": 6.09, "highest_plasma_frequency_eV": 6.11, "resistivity_times_mean_free_path_along_best_axis_1e-16_ohm_m2": 8.54, "resistivity_times_mean_free_path_along_worst_axis_1e-16_ohm_m2": 9.27}, "ground_state": {"method": "r²SCAN", "program": "dft", "energy_above_hull_meV_per_atom": 51, "magnetic_order": "none"}, "notes_on_the_results": {"notes": ["The plasma frequency is 6.11 eV along b, 6.09 along c and 6.09 along a, with a root mean square of 6.10. On their own k-mesh, these sums have 0.51 states per eV and atom at the Fermi level.", "The resistivity times λ is 8.54 × 10⁻¹⁶ Ω m² along b, 8.62 along a and 9.27 along c, with a harmonic mean of 8.80."]}, "run_times": {"this_property": ["r²SCAN single point with band energies, 3 runs (4 atoms, 686 k-points): from 13 s (bands at 221 k-points) to 14 s (bands at 320 k-points) on 4 vCPUs (AMD EPYC), summing to 40 s.", "BoltzTraP2, band interpolation and Boltzmann transport, 2 runs (4 atoms, 6 bands): 11 s (221 irreducible k-points) and 14 s (559 irreducible k-points) on 4 vCPUs (AMD EPYC).", "Together these used 4.3 vCPU-minutes."]}}